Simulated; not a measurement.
{"formula": "Y2Pt3InSi4", "space_group": "P-4m2", "property": "Bader charges", "method": {"name": "r²SCAN, with Bader's analysis of the density", "program": "our DFT code", "known_error": "In our tests on over 100 crystals, our DFT code's and VASP's mean charges of an element differed by 0.01 e in the median, and by about 0.3 e at most, in perchlorates, where our DFT code's match a calculation with all the electrons."}, "notes": ["Sites are numbered by element in the order of the structure's list, and are given only where an element's atoms differ by 0.05 e or more.", "A Bader charge is not an oxidation state: in a salt it's usually smaller, and in an alloy it also counts how the atoms share the space.", "Our own script averages the atoms' charges, and gives any maximum of the density on a bond between two like atoms of a non-metal or metalloid to those atoms.", "Electrons between the atoms, as in an electride, count as an atom's unless the density has a maximum there.", "The values leave out spin–orbit coupling."], "structure": {"cell": {"a": 4.156, "c": 10.376}, "sites": [["Y", "2g", 0, 0.5, 0.2607], ["Pt", "1a", 0, 0, 0], ["Pt", "2g", 0, 0.5, 0.6195], ["In", "1b", 0.5, 0.5, 0], ["Si", "1c", 0.5, 0.5, 0.5], ["Si", "1d", 0, 0, 0.5], ["Si", "2g", 0, 0.5, 0.8464]], "relaxed_in": "r²SCAN", "starting_structure": "a calculated one from the Alexandria database"}, "values": {"mean_charges_e": {"Y": 1.78, "Pt": -2.07, "In": 0.37, "Si": 0.57}, "charges_of_unlike_sites_e": {"Pt1": -1.36, "Pt2": -2.42, "Si1": 1.13, "Si2": 1.12, "Si3": 0.01}, "mean_basin_volumes_Å3": {"Y": 15.3, "Pt": 25.3, "In": 17.7, "Si": 13.8}}, "ground_state": {"method": "r²SCAN", "program": "our DFT code", "energy_above_hull_meV_per_atom": 53, "magnetic_order": "none"}, "run_times": {"this_property": ["Our DFT code, r²SCAN single point with Bader charges (10 atoms, 486 k-points): 33 s on 4 vCPUs (AMD EPYC)."]}}